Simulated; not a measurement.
{"formula": "CoCrS2", "space_group": "P-4m2", "property": "one free layer's structure and bands, and the energy to peel it off the crystal", "method": {"name": "r²SCAN+rVV10", "program": "dft", "known_error": "Layers with moments or a Hubbard U are all but untested against measurement, and in our tests of r²SCAN+rVV10 on others its exfoliation energies lay within the wide scatter of measurements for three crystals and 35% under the one measurement for a fourth, and of gapless layers only graphene has been compared, whose work function it put 0.3 eV too low."}, "notes": ["The layer's values leave out spin–orbit coupling.", "The free layer keeps the order of spins that it has within the crystal, though the crystal as a whole is antiferromagnetic, and no other was tried.", "r²SCAN can give a metal moments that the real one lacks, so the layer's may be false, and so may the bands that it has with them.", "The shortest contact between the crystal's layers is S–S.", "The layer was relaxed with about 14 Å of vacuum between its images, keeping its symmetry, and wasn't tested for distortions or unstable vibrations. Its cell is converged to about 0.3% by its stress, with any steps made between relaxations in fixed cells.", "The space group and the ground state are the bulk crystal's, as are the sizes of the errors in the later notes, though their warnings about the method hold for the layer too.", "The remaining notes are on the crystal's structure and ground state.", "Without a U, r²SCAN+rVV10 can turn an insulating sulfide or selenide with moments into a metal, as r²SCAN did GaV₄S₈ in our tests, though most such metals had no gap in HSE06 either.", "r²SCAN+rVV10 can give a metal moments that are too large, or that the real one lacks, and can choose the wrong order.", "r²SCAN puts the magnetic metals Cr, Fe and Co too low in energy beside many of their compounds, so this crystal's energy above the hull may be too high."], "caution": "Some of these results are doubtful; see the notes after them.", "values": {"exfoliation_energy_meV_per_Å2": 21.5, "exfoliation_energy_meV_per_atom": 76, "layer_band_gap_eV": 0.0, "layer_states_at_fermi_level_per_eV_per_atom": 0.23, "layer_band_overlap_eV": 0.5, "layer_gap_of_one_spin_eV": 1.56, "layer_work_function_eV": 5.07, "layer_magnetic_order": "ferrimagnetic", "layer_net_moment_μB_per_formula_unit": 1.0, "layer_thickness_between_outermost_nuclei_Å": 2.54, "layer_strain_when_freed_percent": -0.4, "layer_spacing_in_the_crystal_Å": 5.05, "shortest_contact_between_layers_Å": 3.68}, "structure": {"free_layer": {"layer_group_in_its_standard_setting": "p-4m2", "cell": {"a": 3.75, "b": 3.75, "gamma": 90.0}, "columns": ["element", "x", "y", "height_Å", "moment_within_its_sphere_μB"], "atoms": [["Co", 0.0, 0.0, 0.0, 1.72], ["Cr", 0.5, 0.5, 0.0, -2.61], ["S", 0.5, 0.0, -1.271, 0.13], ["S", 0.0, 0.5, 1.271, 0.13]], "relaxed_in": "r²SCAN+rVV10"}, "bulk_crystal": {"cell": {"a": 3.764, "c": 5.053}, "sites": [["Co", "1a", 0, 0, 0], ["Cr", "1b", 0.5, 0.5, 0], ["S", "2g", 0, 0.5, 0.2491]], "relaxed_in": "r²SCAN+rVV10", "starting_structure": "a calculated one from the Alexandria database"}}, "ground_state": {"method": "r²SCAN+rVV10", "program": "dft", "energy_above_hull_meV_per_atom": 213, "magnetic_order": "antiferromagnetic", "kind_of_order_is_decided_in_this_method": false}, "notes_on_the_results": {"notes": ["The layer's bands overlap only slightly, and the method makes gaps too narrow, so the real layer may have one.", "The layer is a half-metal, whose Fermi level lies in the gap of one spin.", "The remaining notes are on the crystal's structure and ground state.", "The magnetic order is undecided, since the lowest states are too close to rank with confidence."]}, "run_times": {"this_property": ["r²SCAN+rVV10 single point, 2 runs (8 atoms, 1,575 k-points, spin-polarised): 16 to 60 s each on 16 vCPUs (AMD EPYC).", "r²SCAN+rVV10 single point, 2 runs (4 atoms, 225 k-points, spin-polarised, cell with vacuum): 17 to 20 s each on 4 vCPUs (AMD EPYC).", "r²SCAN+rVV10 relaxation in a fixed cell, 3 runs (4 atoms, 225 k-points, spin-polarised, cell with vacuum, 4 steps): 10 to 12 s each on 16 vCPUs (AMD EPYC), summing to 34 s.", "r²SCAN+rVV10 single point with band energies, 2 runs (4 atoms, 225 k-points, spin-polarised, cell with vacuum): 18 s (bands at 124 k-points) and 26 s (bands at 347 k-points) on 16 vCPUs (AMD EPYC).", "r²SCAN+rVV10 single point with band energies, 3 runs (4 atoms, 225 k-points, spin-polarised, cell with vacuum): from 18 s (bands at 7 k-points) to 29 s (bands at 32 k-points) on 4 vCPUs (AMD EPYC), summing to 68 s.", "Together these used 48 vCPU-minutes."]}}